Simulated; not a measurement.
{"material": "Ba₀.₅Ca₀.₅Sn₀.₅Ge₀.₅O₃/SrSn₀.₂₅Ti₀.₇₅O₃ on NdGaO₃(001)", "family": "junctions of perovskite oxides", "design": {"substrate": "NdGaO3", "face": "001", "first": "Ba0.5Ca0.5Sn0.5Ge0.5O3", "second": "SrSn0.25Ti0.75O3"}, "junction": "Ba₀.₅Ca₀.₅Sn₀.₅Ge₀.₅O₃/SrSn₀.₂₅Ti₀.₇₅O₃ on NdGaO₃(001)", "structure": "perovskite", "substrate": "NdGaO₃", "face": "(001)", "method": {"program": "dft", "version": "0.2.0 for most permittivities and relaxations of superlattices", "settings": "PAW at 520 eV. Each layer is relaxed in r²SCAN as a strained bulk crystal. Its band edges are those of a dielectric-dependent hybrid, which is PBE0 with its share of exact exchange set once to the inverse of the layer's electronic permittivity in r²SCAN. r²SCAN adds the shifts from a finer k-mesh and from spin–orbit coupling. The potentials at the atoms of an r²SCAN superlattice line up the two layers, whose middles are held while the interfaces relax, and the barriers are the mean of its two interfaces'."}, "check_against_measurements": {"summary": "The barrier for holes was compared with five measured junctions (Schafranek et al., 2011; Treske et al., 2015; Baniecki et al., 2017; Kim et al., 2019; Hoffmann et al., 2026), which are too few for a verdict. Two of the five are photoemission values that their authors think 0.3 and 0.4 eV too small, and two more junctions were left out since laboratories disagree. Its mean error was 0.58 eV in a value, more than the measured values' mean size of 0.34 eV, and 0.43 eV in a change between two junctions, which beats predicting no change (0.73 eV) only through one of the five. Two barriers calculated as 1.1 eV were measured as 0.16 and 0.30 eV, and one calculated as −0.54 eV as 0.15 eV. HSE06, which hadn't been chosen beforehand, did better on the same five, with 0.37 eV in a value and 0.16 eV in a change. The barrier for electrons did worse than predicting no change, with a mean error of 1.2 eV on six junctions, whose values were derived from valence offsets and gaps, or from tunnelling fits that their authors call underestimates (Kim et al., 2017 and 2019; Cho et al., 2021). Alloys and the gaps are unchecked.", "properties": {"barrier for holes": {"bar": "missed, with too few cases, an error in a change of 0.43 eV, against a bar of 0.35 and 0.73 for predicting no change, and an error in a value of 0.58 eV, against a bar of 0.17", "least_change_taken_as_resolved": "0.75 eV"}}, "failed": {"barrier for electrons": "an error in a change of 0.83 eV, against a bar of 0.13 and 0.27 for predicting no change"}}, "warnings": "An alloy is one small ordered cell, the interfaces are undoped, and the atoms don't vibrate. Whether a layer could be grown, or would relax its strain, separate or take another structure, is untested. Each bulk layer keeps a centre of inversion, so a ferroelectric is calculated unpolarised. The superlattice's free planes can polarise. In five junctions with a titanate, barring their moves in the plane changed the r²SCAN line-up by up to 0.05 eV. Relaxed in the DFT code's r²SCAN, eleven alloys' lattice constants lay from 0.1% below to 0.8% above the interpolated ones, so an alloy's strains can be out by that much. Two B cations in equal amounts are in rock-salt order, whose gap may be far from a random alloy's. The layers share an AO plane at one interface and a BO₂ plane at the other, and the barriers are the mean of the two. Those planes leave no charge even where the cations' valences differ, so any electron gas is left out.", "definitions": "The barrier for electrons is the second layer's conduction edge less the first's, and that for holes is the first's valence edge less the second's. Of the four methods, the last is the result, and the only one that the check against measurements speaks of. The substrate only sets the lattice in the plane. Strain is positive under tension, against a lattice that in an alloy is interpolated linearly between calculated ones.", "barriers_from_the_first_layer_into_the_second_eV": {"r²SCAN": {"electrons": 0.348, "holes": -0.001}, "HSE06": {"electrons": 0.59, "holes": -0.1}, "dielectric-dependent hybrid": {"electrons": 0.49, "holes": -0.312}, "that hybrid with spin–orbit coupling": {"electrons": 0.486, "holes": -0.311}}, "calculated_alignment": "staggered (type II)", "layers": [{"material": "Ba₀.₅Ca₀.₅Sn₀.₅Ge₀.₅O₃", "is_an_ordered_model_of_an_alloy": true, "strains_along_the_cell_vectors_in_the_plane_percent": [-1.65, -1.65], "principal_strains_in_the_plane_percent": [-1.65, -1.65], "strain_along_the_growth_percent": 1.72, "mean_bonds_A": {"Sn–O": 2.047, "Ge–O": 1.902}, "mean_B_O_B_angles_degrees": {"in the plane": 165.6, "across the plane": 164.6}, "electronic_permittivity_r2scan": 4.24, "share_of_exact_exchange": 0.236, "orbitals_of_the_edges_r2scan": {"valence": {"O 2p": 0.99, "Ba 5p": 0.008}, "conduction": {"O 2s": 0.225, "O 2p": 0.194, "Sn 5s": 0.307, "Ge 4s": 0.237, "Ba 6s": 0.018, "Ca 4s": 0.013}}, "gap_eV": {"r²SCAN": 2.175, "HSE06": 3.138, "dielectric-dependent hybrid": 3.722, "that hybrid with spin–orbit coupling": 3.724}, "structure_before_relaxing_A": {"symbols": ["O", "O", "O", "O", "O", "O", "O", "O", "O", "O", "O", "O", "Sn", "Ge", "Ge", "Sn", "Ba", "Ca", "Ba", "Ca"], "cell": [[5.47, 0.0, 0.0], [0.0, 5.47, 0.0], [0.0, 0.0, 7.944104]], "positions": [[1.23075, 1.50425, -0.198624], [3.96575, 1.23075, 0.198624], [1.50425, 4.23925, -0.198624], [4.23925, 3.96575, 0.198624], [0.27347, 0.0, 1.986026], [2.46153, 2.735, 1.986026], [1.23075, 1.50425, 4.170676], [3.96575, 1.23075, 3.773428], [1.50425, 4.23925, 4.170676], [4.23925, 3.96575, 3.773428], [-0.27347, 0.0, 5.958078], [3.00847, 2.735, 5.958078], [0.0, 0.0, 0.0], [2.735, 2.735, 0.0], [0.0, 0.0, 3.972052], [2.735, 2.735, 3.972052], [2.735, 0.0, 1.986026], [0.0, 2.735, 1.986026], [2.735, 0.0, 5.958078], [0.0, 2.735, 5.958078]]}, "structure_after_relaxing_A": {"symbols": ["O", "O", "O", "O", "O", "O", "O", "O", "O", "O", "O", "O", "Sn", "Ge", "Ge", "Sn", "Ba", "Ca", "Ba", "Ca"], "cell": [[5.47, 0.0, 0.0], [0.0, 5.47, 0.0], [-0.015063, -0.013928, 8.000544]], "positions": [[1.228249, 1.581798, 7.748713], [3.952505, 1.33221, 0.020029], [1.502433, 4.123862, 7.980515], [4.226689, 3.874274, 0.251831], [0.104635, 0.242863, 2.066713], [2.482421, 2.624515, 1.933542], [1.13036, 1.486145, 4.251732], [4.058233, 1.209071, 4.01632], [1.396704, 4.247001, 3.984224], [4.324578, 3.969926, 3.748812], [5.350303, -0.256792, 5.933831], [2.972516, 2.831557, 6.067002], [-0.0, 0.0, 0.0], [2.735, 2.735, 0.0], [-0.007531, -0.006964, 4.000272], [2.727469, 2.728036, 4.000272], [2.766582, -0.039477, 1.999987], [0.048283, 2.677192, 2.000082], [2.688355, 0.025549, 6.000557], [-0.063346, 2.77888, 6.000462]]}}, {"material": "SrSn₀.₂₅Ti₀.₇₅O₃", "is_an_ordered_model_of_an_alloy": true, "strains_along_the_cell_vectors_in_the_plane_percent": [-1.85, -1.85], "principal_strains_in_the_plane_percent": [-1.85, -1.85], "strain_along_the_growth_percent": 1.8, "mean_bonds_A": {"Sn–O": 2.032, "Ti–O": 1.953}, "mean_B_O_B_angles_degrees": {"in the plane": 164.1, "across the plane": 180.0}, "electronic_permittivity_r2scan": 5.03, "share_of_exact_exchange": 0.199, "orbitals_of_the_edges_r2scan": {"valence": {"O 2p": 0.992}, "conduction": {"Ti 3d": 1.0}}, "gap_eV": {"r²SCAN": 2.522, "HSE06": 3.628, "dielectric-dependent hybrid": 3.9, "that hybrid with spin–orbit coupling": 3.898}, "structure_before_relaxing_A": {"symbols": ["O", "O", "O", "O", "O", "O", "O", "O", "O", "O", "O", "O", "Sn", "Ti", "Ti", "Ti", "Sr", "Sr", "Sr", "Sr"], "cell": [[5.47, 0.0, 0.0], [0.0, 5.47, 0.0], [0.0, 0.0, 7.970718]], "positions": [[1.23075, 1.50425, -0.199253], [3.96575, 1.23075, 0.199253], [1.50425, 4.23925, -0.199253], [4.23925, 3.96575, 0.199253], [0.27352, 0.0, 1.99268], [2.46148, 2.735, 1.99268], [1.23075, 1.50425, 4.184612], [3.96575, 1.23075, 3.786106], [1.50425, 4.23925, 4.184612], [4.23925, 3.96575, 3.786106], [-0.27352, 0.0, 5.978039], [3.00852, 2.735, 5.978039], [0.0, 0.0, 0.0], [2.735, 2.735, 0.0], [0.0, 0.0, 3.985359], [2.735, 2.735, 3.985359], [2.735, 0.0, 1.99268], [0.0, 2.735, 1.99268], [2.735, 0.0, 5.978039], [0.0, 2.735, 5.978039]]}, "structure_after_relaxing_A": {"symbols": ["O", "O", "O", "O", "O", "O", "O", "O", "O", "O", "O", "O", "Sn", "Ti", "Ti", "Ti", "Sr", "Sr", "Sr", "Sr"], "cell": [[5.47, 0.0, 0.0], [0.0, 5.47, 0.0], [5.8e-05, -0.000281, 8.023748]], "positions": [[1.135524, 1.668617, 8.023237], [3.801101, 1.135462, 0.000335], [1.668958, 4.334257, 8.023412], [4.334534, 3.801101, 0.000511], [0.000603, 5.6e-05, 2.058653], [2.734462, 2.734825, 2.022853], [1.483559, 1.252078, 4.01232], [4.217804, 1.483399, 4.011564], [1.252255, 3.98632, 4.012183], [3.9865, 4.217641, 4.011428], [5.469455, -0.000338, 5.965095], [2.735596, 2.734894, 6.000895], [0.0, 0.0, 0.0], [2.735, 2.735, 0.0], [2.9e-05, -0.000141, 4.011874], [2.735029, 2.734859, 4.011874], [2.735014, -0.000155, 2.064596], [6.8e-05, 2.734865, 2.064579], [2.735045, -0.000126, 5.959152], [-1e-05, 2.734854, 5.959168]]}}], "superlattice": {"thicknesses_A": {"Ba₀.₅Ca₀.₅Sn₀.₅Ge₀.₅O₃": 22.0, "SrSn₀.₂₅Ti₀.₇₅O₃": 26.1}, "atoms_held": [1, 3, 6, 8, 11, 14, 17, 20, 23, 26, 29, 31, 34, 36, 39, 42, 45, 48, 51, 53, 56, 59, 63, 66, 70, 73, 76, 79, 82, 85, 89, 92, 95, 98, 102, 105, 108, 111, 115, 118], "structure_before_relaxing_A": {"symbols": ["O", "O", "O", "O", "O", "O", "O", "O", "O", "O", "O", "O", "O", "O", "O", "O", "O", "O", "O", "O", "O", "O", "O", "O", "O", "O", "O", "O", "O", "O", "O", "O", "O", "Sn", "Sn", "Sn", "Ge", "Ge", "Ge", "Ge", "Ge", "Sn", "Sn", "Sn", "Ba", "Ba", "Ba", "Ca", "Ca", "Ca", "Ba", "Ba", "Ca", "Ca", "Ca", "O", "O", "O", "O", "O", "O", "O", "O", "O", "O", "O", "O", "O", "O", "O", "O", "O", "O", "O", "O", "O", "O", "O", "O", "O", "O", "O", "O", "O", "O", "O", "O", "O", "O", "O", "O", "O", "O", "O", "Sn", "Sn", "Sn", "Ti", "Ti", "Ti", "Ti", "Ti", "Ti", "Ti", "Ti", "Ti", "Ti", "Sr", "Sr", "Sr", "Sr", "Sr", "Sr", "Sr", "Sr", "Sr", "Sr", "Sr", "Sr", "Sr"], "cell": [[5.47, 0.0, 0.0], [0.0, 5.47, 0.0], [-0.041235, -0.039215, 48.078677]], "positions": [[1.202077, 1.556511, 47.826846], [1.228249, 1.581798, 7.748713], [1.213186, 1.56787, 15.749257], [3.937442, 1.318282, 8.020573], [3.922379, 1.304354, 16.021117], [1.476261, 4.098575, 48.058648], [1.502433, 4.123862, 7.980515], [1.48737, 4.109934, 15.981059], [4.211626, 3.860346, 8.252375], [4.196563, 3.846418, 16.252919], [0.104635, 0.242863, 2.066713], [0.089572, 0.228935, 10.067257], [0.074509, 0.215007, 18.067801], [2.482421, 2.624515, 1.933542], [2.467358, 2.610587, 9.934086], [2.452295, 2.596659, 17.93463], [1.13036, 1.486145, 4.251732], [1.115297, 1.472217, 12.252276], [1.100234, 1.458289, 20.25282], [4.058233, 1.209071, 4.01632], [4.04317, 1.195143, 12.016864], [4.028107, 1.181215, 20.017408], [1.396704, 4.247001, 3.984224], [1.381641, 4.233073, 11.984768], [1.366578, 4.219145, 19.985312], [4.324578, 3.969926, 3.748812], [4.309515, 3.955998, 11.749356], [4.294452, 3.94207, 19.7499], [5.350303, 5.213208, 5.933831], [5.33524, 5.19928, 13.934375], [2.972516, 2.831557, 6.067002], [2.957453, 2.817629, 14.067546], [2.94239, 2.803701, 22.06809], [-0.0, 0.0, 0.0], [5.454937, 5.456072, 8.000544], [5.439874, 5.442144, 16.001088], [2.719937, 2.721072, 8.000544], [2.704874, 2.707144, 16.001088], [5.462469, 5.463036, 4.000272], [5.447406, 5.449108, 12.000816], [5.432343, 5.43518, 20.00136], [2.727469, 2.728036, 4.000272], [2.712406, 2.714108, 12.000816], [2.697343, 2.70018, 20.00136], [2.766582, 5.430523, 1.999987], [2.751519, 5.416595, 10.000531], [2.736456, 5.402667, 18.001075], [0.048283, 2.677192, 2.000082], [0.03322, 2.663264, 10.000626], [0.018157, 2.649336, 18.00117], [2.688355, 0.025549, 6.000557], [2.673292, 0.011621, 14.001101], [5.406654, 2.77888, 6.000462], [5.391591, 2.764952, 14.001006], [5.376528, 2.751024, 22.00155], [1.094057, 1.630526, 24.006922], [1.094115, 1.630245, 32.03067], [1.094173, 1.629964, 40.054418], [3.759692, 1.09709, 24.007768], [3.75975, 1.096809, 32.031516], [3.759808, 1.096528, 40.055264], [3.801101, 1.135462, 0.000335], [1.627491, 4.296166, 24.007097], [1.627549, 4.295885, 32.030845], [1.627607, 4.295604, 40.054593], [4.293125, 3.762729, 24.007944], [4.293183, 3.762448, 32.031692], [4.293241, 3.762167, 40.05544], [4.334534, 3.801101, 0.000511], [5.429194, 5.431684, 26.066086], [5.429252, 5.431403, 34.089834], [5.42931, 5.431122, 42.113582], [2.693053, 2.696453, 26.030286], [2.693111, 2.696172, 34.054034], [2.693169, 2.695891, 42.077782], [1.44215, 1.213706, 28.019753], [1.442208, 1.213425, 36.043501], [1.442266, 1.213144, 44.067249], [4.176395, 1.445027, 28.018997], [4.176453, 1.444746, 36.042745], [4.176511, 1.444465, 44.066493], [1.210846, 3.947948, 28.019616], [1.210904, 3.947667, 36.043364], [1.210962, 3.947386, 44.067112], [3.945091, 4.179269, 28.018861], [3.945149, 4.178988, 36.042609], [3.945207, 4.178707, 44.066357], [5.427988, 5.431571, 21.94878], [5.428046, 5.43129, 29.972528], [5.428104, 5.431009, 37.996276], [5.428162, 5.430728, 46.020024], [2.694187, 2.696522, 30.008328], [2.694245, 2.696241, 38.032076], [2.694303, 2.69596, 46.055824], [5.428591, 5.431628, 24.007433], [5.428649, 5.431347, 32.031181], [5.428707, 5.431066, 40.054929], [2.693591, 2.696628, 24.007433], [2.693649, 2.696347, 32.031181], [2.693707, 2.696066, 40.054929], [2.735, 2.735, 0.0], [5.42862, 5.431487, 28.019307], [5.428678, 5.431206, 36.043055], [5.428736, 5.430925, 44.066803], [2.69362, 2.696487, 28.019307], [2.693678, 2.696206, 36.043055], [2.693736, 2.695925, 44.066803], [2.693605, 5.431473, 26.072029], [2.693663, 5.431192, 34.095777], [2.693721, 5.430911, 42.119525], [5.428659, 2.696493, 26.072012], [5.428717, 2.696212, 34.09576], [5.428775, 2.695931, 42.119508], [2.693578, 5.431783, 21.942837], [2.693636, 5.431502, 29.966585], [2.693694, 5.431221, 37.990333], [2.693752, 5.43094, 46.014081], [5.428581, 2.696482, 29.966601], [5.428639, 2.696201, 37.990349], [5.428697, 2.69592, 46.014097]]}, "structure_after_relaxing_A": {"symbols": ["O", "O", "O", "O", "O", "O", "O", "O", "O", "O", "O", "O", "O", "O", "O", "O", "O", "O", "O", "O", "O", "O", "O", "O", "O", "O", "O", "O", "O", "O", "O", "O", "O", "Sn", "Sn", "Sn", "Ge", "Ge", "Ge", "Ge", "Ge", "Sn", "Sn", "Sn", "Ba", "Ba", "Ba", "Ca", "Ca", "Ca", "Ba", "Ba", "Ca", "Ca", "Ca", "O", "O", "O", "O", "O", "O", "O", "O", "O", "O", "O", "O", "O", "O", "O", "O", "O", "O", "O", "O", "O", "O", "O", "O", "O", "O", "O", "O", "O", "O", "O", "O", "O", "O", "O", "O", "O", "O", "O", "Sn", "Sn", "Sn", "Ti", "Ti", "Ti", "Ti", "Ti", "Ti", "Ti", "Ti", "Ti", "Ti", "Sr", "Sr", "Sr", "Sr", "Sr", "Sr", "Sr", "Sr", "Sr", "Sr", "Sr", "Sr", "Sr"], "cell": [[5.47, 0.0, 0.0], [0.0, 5.47, 0.0], [-0.041235, -0.039215, 48.078677]], "positions": [[1.137305, 1.573681, 47.941763], [1.228249, 1.581798, 7.748713], [1.211647, 1.569727, 15.749088], [3.937442, 1.318282, 8.020573], [3.924848, 1.311021, 16.0296], [1.604015, 4.243645, 47.936614], [1.502433, 4.123862, 7.980515], [1.480423, 4.106722, 15.992239], [4.211626, 3.860346, 8.252375], [4.190084, 3.852995, 16.248871], [0.091544, 0.233825, 2.079202], [0.089572, 0.228935, 10.067257], [0.072219, 0.23172, 18.080629], [2.525045, 2.640801, 1.966154], [2.467358, 2.610587, 9.934086], [2.44463, 2.595012, 17.941211], [1.127271, 1.488825, 4.256173], [1.115297, 1.472217, 12.252276], [1.083352, 1.466605, 20.289883], [4.065677, 1.214808, 4.022699], [4.04317, 1.195143, 12.016864], [3.953624, 1.090745, 20.111008], [1.393532, 4.246746, 3.977334], [1.381641, 4.233073, 11.984768], [1.449196, 4.289437, 20.07139], [4.323971, 3.97653, 3.78065], [4.309515, 3.955998, 11.749356], [4.371336, 3.867599, 19.713964], [5.35475, 5.213157, 5.941846], [5.33524, 5.19928, 13.934375], [2.970503, 2.831802, 6.074418], [2.957453, 2.817629, 14.067546], [2.918366, 2.846429, 22.037277], [0.008796, -0.023637, -0.000956], [5.454937, 5.456072, 8.000544], [5.439126, 5.444246, 16.007541], [2.719937, 2.721072, 8.000544], [2.703871, 2.707994, 16.002413], [5.462057, 5.461262, 4.010936], [5.447406, 5.449108, 12.000816], [5.43248, 5.42571, 20.032928], [2.730963, 2.729351, 4.011588], [2.712406, 2.714108, 12.000816], [2.701862, 2.696935, 20.009463], [2.779861, 5.425342, 1.982668], [2.751519, 5.416595, 10.000531], [2.743293, 5.395997, 18.02728], [0.076153, 2.656913, 2.097015], [0.03322, 2.663264, 10.000626], [0.027319, 2.644561, 17.94428], [2.688929, 0.025217, 5.999196], [2.673292, 0.011621, 14.001101], [5.404053, 2.778879, 6.011688], [5.391591, 2.764952, 14.001006], [5.344805, 2.77333, 21.931876], [1.071708, 1.642471, 23.733654], [1.094115, 1.630245, 32.03067], [1.091286, 1.632537, 40.027184], [3.747794, 1.104406, 24.044263], [3.75975, 1.096809, 32.031516], [3.759605, 1.098714, 40.04712], [3.859958, 1.164929, -0.138721], [1.603066, 4.293011, 24.055211], [1.627549, 4.295885, 32.030845], [1.626237, 4.294407, 40.046204], [4.28062, 3.779962, 24.157816], [4.293183, 3.762448, 32.031692], [4.28639, 3.766324, 40.070488], [4.363518, 3.775045, 0.223561], [5.505159, 5.529307, 26.054171], [5.429252, 5.431403, 34.089834], [5.464341, 5.463239, 42.103449], [2.602626, 2.617368, 26.021944], [2.693111, 2.696172, 34.054034], [2.660433, 2.661816, 42.067659], [1.442098, 1.216614, 28.083869], [1.442208, 1.213425, 36.043501], [1.412698, 1.239521, 44.124418], [4.168592, 1.430424, 28.016262], [4.176453, 1.444746, 36.042745], [4.152866, 1.425209, 44.049351], [1.229409, 3.957888, 28.011533], [1.210904, 3.947667, 36.043364], [1.225577, 3.962789, 44.049438], [3.971281, 4.153687, 27.945568], [3.945149, 4.178988, 36.042609], [3.951668, 4.164405, 43.97293], [5.276193, 5.164693, 21.925652], [5.404027, 5.406843, 29.968561], [5.428104, 5.431009, 37.996276], [5.350881, 5.334082, 45.999262], [2.713451, 2.718688, 30.005634], [2.694245, 2.696241, 38.032076], [2.78471, 2.767091, 46.035362], [5.413667, 5.445502, 23.976384], [5.428649, 5.431347, 32.031181], [5.428232, 5.432012, 40.053115], [2.700757, 2.722647, 24.014026], [2.693649, 2.696347, 32.031181], [2.686809, 2.692406, 40.037865], [2.736156, 2.712562, -0.071755], [5.441754, 5.432349, 28.004074], [5.428678, 5.431206, 36.043055], [5.419053, 5.425418, 44.065707], [2.693217, 2.680913, 28.018114], [2.693678, 2.696206, 36.043055], [2.695625, 2.704091, 44.030287], [2.709671, 5.417917, 26.081248], [2.693663, 5.431192, 34.095777], [2.686786, 5.436794, 42.105733], [5.447127, 2.689681, 26.060694], [5.428717, 2.696212, 34.09576], [5.42711, 2.694312, 42.115192], [2.616467, 5.496669, 22.027245], [2.704193, 5.417937, 29.963441], [2.693694, 5.431221, 37.990333], [2.681302, 5.438352, 45.956682], [5.430421, 2.694517, 29.959433], [5.428639, 2.696201, 37.990349], [5.421421, 2.690291, 46.018199]]}}, "run_times": ["r²SCAN relaxation of a strained layer in the DFT code, 4 runs (20 atoms): 57 to 103 s each on 16 vCPUs (Intel Xeon).", "r²SCAN bands and permittivity of a strained layer in the DFT code, 2 runs (20 atoms): 148 to 226 s each on 16 vCPUs (Intel Xeon).", "r²SCAN, HSE06, dielectric-dependent hybrid and spin–orbit levels of a strained layer in the DFT code, 2 runs (20 atoms): 206 to 286 s each on 16 vCPUs (Intel Xeon).", "r²SCAN relaxation of the superlattice (120 atoms): 363 s on 16 vCPUs (Intel Xeon)."]}